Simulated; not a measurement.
{"subject": "Diffusion of one W adatom on monolayer 1T-PtS₂", "series": ["Adatoms on monolayer 1T-PtS₂, in which the adatom changes", "W adatoms on free-standing monolayers, in which the monolayer changes"], "substrate": "The cell has Pt₁₆S₃₂ and one adatom, in 14.09 × 14.09 Å at 60°, and is 18.0 Å high. The sheet is free-standing, with no atom held, and its unstrained r²SCAN+rVV10 lattice constant is 3.523 Å. The clean slab was relaxed in each semilocal method, also from one random shake, which found nothing lower by over 0.02 eV.", "method": {"r²SCAN+rVV10": "Plane-wave PAW in the DFT code, with a cutoff of 570 eV (the middle of a smooth one), 2 × 2 k-points centred on Γ, Gaussian smearing of 0.01 eV extrapolated to zero, and a dipole correction. Spin is collinear, with a free moment. Each site and saddle is converged to 0.03 eV/Å on DFT's own forces, and each saddle's DFT curvature along its path is negative or nearly zero, unless a doubt says otherwise. Forces had an SCF tolerance of 1e-6 eV an atom, which is looser than the default. Each energy had the default, and the program's search for lower electronic states.", "rev-vdW-DF2": "Converged in the same way at its own lattice constant (+0.8%), with a cutoff of 420 eV. r²SCAN+rVV10's points didn't give its barriers, so it had a search of its own, from those paths.", "PBEsol": "Converged in the same way at its own lattice constant (+0.3%), with a cutoff of 420 eV. Its points began at r²SCAN+rVV10's, and it had no search of its own for other sites or paths.", "HSE06+D3(BJ)": "Single points on r²SCAN+rVV10's structures, at 420 eV, with the search for lower electronic states. D3 has its published weights, under which its coefficients can jump along a path, so the barriers are HSE06's without it. Only each route's highest saddle was repeated.", "search": "The learned potential PET-MAD-S v1.6.0 and then PET-OMat-S v1.0.0, corrected to this case's 33 r²SCAN+rVV10 points, proposed the structures. From 8 unlike places it found 3 sites and traced 15 paths between sites. Exchange with the surface's atoms isn't covered. Every energy here is DFT's, but which sites a saddle joins, and the stability of each point in other directions, rest on that corrected potential.", "left_out": "The energies have no zero-point or thermal part, and no spin–orbit coupling. The cell is neutral, and the surface has no defects but those named."}, "known_errors": ["Against 87 measured barriers on flat faces, mostly of metals, r²SCAN+rVV10's median error is 26% (0.08 eV), more often too high than too low, which misses our mark of 20%. Between cases that share an adatom or a substrate and differ by over 0.1 eV, it has the right order in 169 of 186 pairs, with a mean error of 47% of the mean difference. The measurements have errors too, and those of different laboratories sometimes differ severalfold. Only 9 of them aren't on metals (Ge(001), Si(001), TiO2(110), graphene), and there the median error is 31% (0.09 eV), or 26% in PBEsol.", "Against 26 measured adsorption energies of metal atoms, nearly all on metals, r²SCAN+rVV10's median error is 26% (0.53 eV; always guessing the measured median gives 15%), and it binds too strongly in 21. That misses our mark of 10%.", "A harder search from other starts, begun on another potential, was made for 10 random cases of this sort. It changed 1 of 8 barriers by over 0.03 eV (+0.03 eV), and 1 more had a value in only one of the searches. Rearranged structures are only met by chance, and it met one over 0.1 eV below the usual search's lowest in none of those cases. In one its lowest site was 0.4 eV (15%) higher.", "In 5 random cases on sheets, a wider cell changed barriers by a mean of 0.01 eV (2% of their mean size) and at most 0.02 eV, and adsorption energies by a mean of 0.03 eV (1% of their mean size) and at most 0.08 eV. In 1 case the larger cell gave no barrier."], "meanings": "An adsorption energy is from the clean slab and the free atom, and is negative where the atom binds. A barrier for hopping is the highest saddle on the lowest route that was found from the adatom's lowest site to a copy of it, less that site's energy. A structure counts as rearranged, and not as a site, if an atom of the slab has left its place, or if the adatom lies over 2 Å below where it would touch the slab from above (by covalent radii).", "doubts": ["Some of these results are doubtful; see the notes after them."], "energies_eV": {"barrier for hopping, in the easiest direction": {"r²SCAN+rVV10": 0.861, "PBEsol": 1.276, "HSE06": 0.803}, "adsorption energy": {"r²SCAN+rVV10": -3.835, "PBEsol": -4.76, "HSE06+D3(BJ)": -3.795}, "adsorption energy in the rearranged structure": {"r²SCAN+rVV10": -6.339}}, "not_found": ["rev-vdW-DF2 has no barrier for hopping in the easiest direction, as the starts that were followed sank or reacted on the learned potential. That is no proof that DFT has no site on the surface."], "agreement_between_methods": ["The barrier for hopping spans 0.473 eV among these 3 methods, or 48% of their mean size.", "The adsorption energy spans 0.965 eV among these 3 methods, or 23% of their mean size.", "They agree on the sign of each energy that more than one of them gives."], "routes_in_r²SCAN+rVV10": {"barrier for hopping, in the easiest direction": "Routes of this height span the whole plane. On the corrected potential one of them has 10 moves, of 1.1, 1.1, 1.1, 1.0, 0.5, 1.0, 1.1, 1.1, 1.0 and 0.5 Å, and advances by (5.3, 3.1) Å."}, "sites_and_saddles_in_r²SCAN+rVV10": {"lowest site": {"nearest_neighbours_A": "1 S at 2.29, 1 S at 2.34, 2 S at 2.37, 1 Pt at 2.56, 1 Pt at 2.64, 1 Pt at 2.79", "height_over_the_clean_slab's_outermost_atom_A": 0.23, "most_displaced_atom_of_the_slab": "S, by 0.86 Å", "adatom's_Bader_charge_e": 1.51, "adatom's_Hirshfeld_moment_muB": 1.21, "cell's_moment_muB": 2.0, "highest_filled_and_lowest_empty_level_at_the_sampled_k_points_from_the_vacuum_eV": {"r²SCAN+rVV10": [-5.32, -5.0], "HSE06+D3(BJ)": [-5.56, -4.77]}, "atoms_around_the_adatom_A": "W 0.00 0.00 0.00; S 1.70 -1.52 0.24; S -2.28 -0.45 0.31; S -0.17 0.15 -2.36; S -0.21 2.36 0.03; Pt 0.04 -2.12 -1.44; Pt 1.61 1.44 -1.51; Pt -2.04 1.37 -1.31; S -0.07 -4.06 -0.22; S 3.36 2.36 -0.29; Pt 3.41 -1.87 -1.45; S 3.26 0.23 -2.59"}, "saddle of the hop": {"energy_over_the_lowest_site_eV": 0.861, "nearest_neighbours_A": "1 S at 2.24, 1 S at 2.39, 1 Pt at 2.60", "height_over_the_clean_slab's_outermost_atom_A": 1.02, "most_displaced_atom_of_the_slab": "S, by 0.93 Å, with its neighbours 1 W at 2.24, 1 Pt at 2.43 Å", "adatom's_Bader_charge_e": 1.03, "adatom's_Hirshfeld_moment_muB": 2.97, "cell's_moment_muB": 4.0, "highest_filled_and_lowest_empty_level_at_the_sampled_k_points_from_the_vacuum_eV": {"r²SCAN+rVV10": [-5.26, -4.71], "HSE06+D3(BJ)": [-5.46, -4.42]}, "adatom's_rough_share_of_the_motion_along_the_path": 0.7, "atoms_around_the_adatom_A": "W 0.00 0.00 0.00; S 2.18 0.21 -0.48; S -2.15 -0.14 -1.05; Pt -0.40 -1.20 -2.27; S -0.28 2.83 -0.89; Pt 1.58 1.92 -2.12; S -0.36 -3.21 -1.03; S -0.18 0.85 -3.39; Pt -2.03 1.89 -2.26; Pt 3.33 -1.14 -2.13; S 1.49 -2.06 -3.33"}, "rearranged structure": {"energy_over_the_lowest_site_eV": -2.503, "nearest_neighbours_A": "1 S at 2.10, 3 Pt at 2.41", "height_over_the_clean_slab's_outermost_atom_A": -0.09, "most_displaced_atom_of_the_slab": "S, by 2.01 Å, with its neighbours 1 W at 2.10 Å", "adatom's_Bader_charge_e": 1.58, "adatom's_Hirshfeld_moment_muB": 0.0, "highest_filled_and_lowest_empty_level_at_the_sampled_k_points_from_the_vacuum_eV": {"r²SCAN+rVV10": [-6.45, -4.68]}, "atoms_around_the_adatom_A": "W 0.00 0.00 0.00; S 0.00 0.00 2.10; Pt -1.85 -1.07 -1.12; Pt 0.00 2.13 -1.13; Pt 1.85 -1.07 -1.13; S -1.75 1.01 -2.34; S 0.00 -2.02 -2.34; S 1.75 1.01 -2.34; S -3.59 -0.02 0.08; S -1.81 -3.10 0.08; S -1.78 3.12 0.08; S 1.81 -3.10 0.08; S 1.78 3.12 0.08; S 3.59 -0.02 0.08"}}, "clean_surface": {"band_edges_on_a_Γ_centred_3x3_mesh_from_the_vacuum_eV": {"r²SCAN+rVV10": [-6.68, -4.6], "HSE06+D3(BJ)": [-7.04, -4.33]}, "the_same_at_the_k_points_of_the_adatom's_runs,_which_can_miss_the_edges": {"r²SCAN+rVV10": [-6.68, -4.6], "HSE06+D3(BJ)": [-7.08, -4.33]}}, "free_atom": {"moment_muB": {"r²SCAN+rVV10": 6.0, "rev-vdW-DF2": 6.0, "PBEsol": 6.0, "HSE06+D3(BJ)": 6.0}, "note": "Each is that method's lowest state, while the real atom has 4 unpaired electrons (by ASE's table)."}, "notes_on_the_results": {"doubts": ["The search met a structure in which the atom has gone beneath the surface, or displaced or reacted with its atoms, and which is 2.50 eV lower in r²SCAN+rVV10. So any barriers are those of a metastable adatom, and the barrier to that structure, which wasn't calculated, may be lower.", "In r²SCAN+rVV10 a path between sites that is lower than the hop leads down into a rearranged structure, on the corrected potential. It wasn't counted as a hop, so the atom may well sink or react before it hops, and no rates are given.", "For the lowest site, the program warned in r²SCAN+rVV10 of cancelled moments.", "In r²SCAN+rVV10, PBEsol and HSE06+D3(BJ) the spin differs between a site and its saddle. The barrier assumes that it changes freely, and a crossing of the two states elsewhere on the path could lie higher."]}, "run_times": ["r²SCAN+rVV10 scan of a sheet's lattice constant in the DFT code (3 atoms): 19 s on 8 vCPUs (AMD EPYC).", "r²SCAN+rVV10 relaxation of a clean slab (48 atoms): 124 s on 16 vCPUs (AMD EPYC).", "search for sites and paths on the learned potential PET-MAD-S v1.6.0 (49 atoms): 353 s on 8 vCPUs (AMD EPYC).", "r²SCAN+rVV10 single points that steer the search in the DFT code, 7 runs (49 atoms): 14 to 25 s each on one H100.", "search for sites and paths on the learned potential PET-OMat-S v1.0.0, corrected to the DFT points so far, 6 runs (49 atoms): 41 to 13,976 s each on 8 vCPUs (AMD EPYC).", "search for sites and paths on the learned potential PET-OMat-S v1.0.0, corrected to the DFT points so far, 2 runs (49 atoms): 1,250 to 2,712 s each on 16 vCPUs (AMD EPYC, Intel Xeon).", "r²SCAN+rVV10 points that settle a minimum, and its search for lower states, in the DFT code, 3 runs (49 atoms): 29 to 49 s each on one H100.", "r²SCAN+rVV10 points that settle a saddle, and its search for lower states, in the DFT code, 2 runs (49 atoms): 52 to 110 s each on one H100.", "r²SCAN+rVV10 single point of a clean slab, with the search for lower states, in the DFT code (48 atoms): 245 s on 16 vCPUs (AMD EPYC 9755).", "r²SCAN+rVV10 states of a free atom in the DFT code (1 atoms): 43 s on 8 vCPUs (AMD EPYC).", "r²SCAN+rVV10 single point of a clean slab, for its band edges, in the DFT code (48 atoms): 8 s on one H100.", "r²SCAN+rVV10 single points for the adatom's vibrations in the DFT code, 2 runs (49 atoms): 25 to 26 s each on one H100.", "rev-vdW-DF2 scan of a sheet's lattice constant in the DFT code (3 atoms): 51 s on 8 vCPUs (Intel Xeon).", "rev-vdW-DF2 relaxation of a clean slab, 2 runs (48 atoms): 15 to 245 s each on 16 vCPUs (Intel Xeon).", "rev-vdW-DF2 single point of a clean slab, with the search for lower states, in the DFT code (48 atoms): 75 s on 16 vCPUs (AMD EPYC 9755).", "rev-vdW-DF2 states of a free atom in the DFT code (1 atoms): 30 s on 8 vCPUs (AMD EPYC).", "rev-vdW-DF2 points that settle a saddle, and its search for lower states, in the DFT code (49 atoms): 30 s on one H100.", "rev-vdW-DF2 points that settle a minimum, and its search for lower states, in the DFT code, 2 runs (49 atoms): 23 to 65 s each on one H100.", "rev-vdW-DF2 single points that steer the search in the DFT code, 3 runs (49 atoms): 18 to 25 s each on one H100.", "PBEsol scan of a sheet's lattice constant in the DFT code (3 atoms): 34 s on 8 vCPUs (Intel Xeon).", "PBEsol relaxation of a clean slab, 2 runs (48 atoms): 13 to 53 s each on 16 vCPUs (AMD EPYC, Intel Xeon).", "PBEsol single point of a clean slab, with the search for lower states, in the DFT code (48 atoms): 61 s on 16 vCPUs (AMD EPYC 9755).", "PBEsol states of a free atom in the DFT code (1 atoms): 13 s on 8 vCPUs (AMD EPYC).", "PBEsol points that settle a saddle, and its search for lower states, in the DFT code (49 atoms): 25 s on one H100.", "PBEsol points that settle a minimum, and its search for lower states, in the DFT code (49 atoms): 26 s on one H100.", "HSE06+D3(BJ) single point of a clean slab, with the search for lower states, in the DFT code (48 atoms): 33 s on one H100.", "HSE06+D3(BJ) states of a free atom in the DFT code (1 atoms): 27 s on 8 vCPUs (AMD EPYC).", "HSE06+D3(BJ) single point of a clean slab, for its band edges, in the DFT code (48 atoms): 9 s on one H100.", "HSE06+D3(BJ) single points, with the search for lower states, in the DFT code (49 atoms): 56 s on one H100."]}